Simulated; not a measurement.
{"formula": "C4H6CoN14", "space_group": "P-1", "property": "electric field gradients and quadrupole couplings", "method": {"name": "r²SCAN+rVV10", "program": "dft", "known_error": "In our tests on 74 crystals, none a known magnet or with a U, 83 quadrupole couplings lay typically 10% from the measured ones, but small ones can be far off, and in four salts with nearly degenerate d orbitals Fe's Mössbauer splittings were mostly 1.6 to 3 times too large."}, "notes": ["The gradients are for atoms at rest. Vzz is the tensor's principal value of largest size. A coupling is the size of eQVzz/h, for the isotope's tabulated quadrupole moment Q (Stone, IAEA, INDC(NDS)-0833, 2021). A site's number counts its element's sites in the structure's order.", "The gradients are those of the magnetic state, whose order, uneven filling of the orbitals or slight distortion can give a site a gradient or an asymmetry that the structure's symmetry forbids. Where it makes a site's atoms differ, the largest is given. An NQR line leaves out the hyperfine field of that order, which would split it.", "Our tests had no ²H, and no ¹⁴N in a molecule. Where water or a CH₃, NH₃ or NH₄ group turns, a measured coupling is an average, and can be far smaller.", "The remaining notes are on the crystal's structure and ground state.", "r²SCAN makes azides too stable beside N₂. So an azide can seem stable though the real one would release energy by giving off N₂.", "Without a U, the gap in r²SCAN+rVV10 of a compound with moments on an open d shell can be several times too narrow.", "r²SCAN+rVV10 can choose the wrong magnetic order, or give one to a crystal that really has none."], "caution": "Some of these results are doubtful; see the notes after them.", "values": {"sites": {"Co1": {"Vzz_1e21_V_per_m2": 11.3, "asymmetry": 1.0, "isotope": "59Co", "quadrupole_coupling_size_MHz": 115, "highest_NQR_line_MHz": 22.0}, "Co2": {"Vzz_1e21_V_per_m2": -14.2, "asymmetry": 0.42, "Vzz_axis": "at 70° to its shortest bond (to N)", "isotope": "59Co", "quadrupole_coupling_size_MHz": 144, "highest_NQR_line_MHz": 30.3}, "C1": {"Vzz_1e21_V_per_m2": -2.57, "asymmetry": 0.41}, "C2": {"Vzz_1e21_V_per_m2": -2.61, "asymmetry": 0.44}, "C3": {"Vzz_1e21_V_per_m2": 4.04, "asymmetry": 0.47}, "C4": {"Vzz_1e21_V_per_m2": 3.91, "asymmetry": 0.38}, "N1": {"Vzz_1e21_V_per_m2": -9.01, "asymmetry": 0.67, "isotope": "14N", "quadrupole_coupling_size_MHz": 4.45, "highest_NQR_line_MHz": 4.08}, "N2": {"Vzz_1e21_V_per_m2": -5.31, "asymmetry": 0.65, "isotope": "14N", "quadrupole_coupling_size_MHz": 2.63, "highest_NQR_line_MHz": 2.39}, "N3": {"Vzz_1e21_V_per_m2": 4.06, "asymmetry": 0.23, "isotope": "14N", "quadrupole_coupling_size_MHz": 2.01, "highest_NQR_line_MHz": 1.62}, "N4": {"Vzz_1e21_V_per_m2": -9.4, "asymmetry": 0.45, "isotope": "14N", "quadrupole_coupling_size_MHz": 4.64, "highest_NQR_line_MHz": 4.0}, "N5": {"Vzz_1e21_V_per_m2": -6.9, "asymmetry": 0.72, "isotope": "14N", "quadrupole_coupling_size_MHz": 3.41, "highest_NQR_line_MHz": 3.17}, "N6": {"Vzz_1e21_V_per_m2": -7.02, "asymmetry": 0.69, "isotope": "14N", "quadrupole_coupling_size_MHz": 3.47, "highest_NQR_line_MHz": 3.2}, "N7": {"Vzz_1e21_V_per_m2": -9.02, "asymmetry": 0.69, "isotope": "14N", "quadrupole_coupling_size_MHz": 4.46, "highest_NQR_line_MHz": 4.11}, "N8": {"Vzz_1e21_V_per_m2": -9.4, "asymmetry": 0.44, "isotope": "14N", "quadrupole_coupling_size_MHz": 4.65, "highest_NQR_line_MHz": 4.0}, "N9": {"Vzz_1e21_V_per_m2": -1.0, "asymmetry": 0.19, "isotope": "14N", "quadrupole_coupling_size_MHz": 0.495, "highest_NQR_line_MHz": 0.395}, "N10": {"Vzz_1e21_V_per_m2": 4.2, "asymmetry": 0.42, "isotope": "14N", "quadrupole_coupling_size_MHz": 2.08, "highest_NQR_line_MHz": 1.77}, "N11": {"Vzz_1e21_V_per_m2": -5.37, "asymmetry": 0.61, "isotope": "14N", "quadrupole_coupling_size_MHz": 2.65, "highest_NQR_line_MHz": 2.39}, "N12": {"Vzz_1e21_V_per_m2": -0.9, "asymmetry": 0.31, "isotope": "14N", "quadrupole_coupling_size_MHz": 0.445, "highest_NQR_line_MHz": 0.368}, "N13": {"Vzz_1e21_V_per_m2": 4.46, "asymmetry": 0.41, "isotope": "14N", "quadrupole_coupling_size_MHz": 2.2, "highest_NQR_line_MHz": 1.88}, "N14": {"Vzz_1e21_V_per_m2": 4.49, "asymmetry": 0.27, "isotope": "14N", "quadrupole_coupling_size_MHz": 2.22, "highest_NQR_line_MHz": 1.81}, "H1": {"Vzz_1e21_V_per_m2": 2.84, "asymmetry": 0.08, "isotope": "2H", "quadrupole_coupling_size_MHz": 0.196, "highest_NQR_line_MHz": 0.151}, "H2": {"Vzz_1e21_V_per_m2": 2.82, "asymmetry": 0.09, "isotope": "2H", "quadrupole_coupling_size_MHz": 0.195, "highest_NQR_line_MHz": 0.151}, "H3": {"Vzz_1e21_V_per_m2": 2.65, "asymmetry": 0.08, "isotope": "2H", "quadrupole_coupling_size_MHz": 0.183, "highest_NQR_line_MHz": 0.141}, "H4": {"Vzz_1e21_V_per_m2": 2.57, "asymmetry": 0.06, "isotope": "2H", "quadrupole_coupling_size_MHz": 0.178, "highest_NQR_line_MHz": 0.136}, "H5": {"Vzz_1e21_V_per_m2": 2.58, "asymmetry": 0.07, "isotope": "2H", "quadrupole_coupling_size_MHz": 0.178, "highest_NQR_line_MHz": 0.137}, "H6": {"Vzz_1e21_V_per_m2": 2.61, "asymmetry": 0.05, "isotope": "2H", "quadrupole_coupling_size_MHz": 0.18, "highest_NQR_line_MHz": 0.138}}}, "structure": {"cell": {"a": 6.559, "b": 8.867, "c": 9.338, "alpha": 76.11, "beta": 88.14, "gamma": 70.22}, "sites": [["Co", "1a", 0, 0, 0], ["Co", "1f", 0.5, 0, 0.5], ["C", "2i", 0.0121, 0.2311, 0.4286], ["C", "2i", 0.2302, 0.2465, 0.8798], ["C", "2i", 0.3284, 0.5225, 0.6618], ["C", "2i", 0.3891, 0.4772, 0.8261], ["N", "2i", 0.0446, 0.4731, 0.3527], ["N", "2i", 0.0974, 0.6088, 0.6267], ["N", "2i", 0.1135, 0.8897, 0.2203], ["N", "2i", 0.1347, 0.2679, 0.0977], ["N", "2i", 0.1367, 0.1836, 0.9944], ["N", "2i", 0.2189, 0.2126, 0.4418], ["N", "2i", 0.2225, 0.3788, 0.0491], ["N", "2i", 0.2333, 0.3651, 0.3935], ["N", "2i", 0.2634, 0.8897, 0.2853], ["N", "2i", 0.2957, 0.8674, 0.9184], ["N", "2i", 0.2824, 0.3678, 0.9118], ["N", "2i", 0.3167, 0.8821, 0.7909], ["N", "2i", 0.334, 0.8929, 0.6639], ["N", "2i", 0.4167, 0.8817, 0.3525], ["H", "2i", 0.0629, 0.8623, 0.5484], ["H", "2i", 0.2597, 0.2079, 0.7779], ["H", "2i", 0.3421, 0.5859, 0.8713], ["H", "2i", 0.3745, 0.4132, 0.6173], ["H", "2i", 0.4148, 0.6039, 0.6067], ["H", "2i", 0.4351, 0.5838, 0.1571]], "relaxed_in": "r²SCAN+rVV10", "starting_structure": "a measured one from the Crystallography Open Database"}, "ground_state": {"method": "r²SCAN+rVV10", "program": "dft", "energy_above_hull_meV_per_atom": 370, "magnetic_order": "antiferromagnetic"}, "notes_on_the_results": {"notes": ["By Löwdin's projections, Co1's d orbitals hold 7.29 electrons, and dxy + dx²−y² − (dxz + dyz)/2 − dz² is +0.38, with z along the axis of Vzz; Co2's d orbitals hold 7.28 electrons, and dxy + dx²−y² − (dxz + dyz)/2 − dz² is −0.48, with z along the axis of Vzz. These counts move charge from anions to cations, so they compare only between sites with like neighbours, and to about 0.03 electron. A positive imbalance makes Vzz more positive, but uneven p orbitals, which aren't counted, often outweigh it.", "Where the asymmetry is near 1, Vzz's sign and axis say little.", "The remaining notes are on the crystal's structure and ground state.", "Its volume ends 5% smaller than in the measured structure from which it began."]}, "run_times": {"this_property": ["r²SCAN+rVV10 single point with electric field gradients, with its SCF unconverged, 2 runs (100 atoms, 48 k-points, spin-polarised): 22 to 38 min each on 16 vCPUs (AMD EPYC).", "r²SCAN+rVV10 single point with electric field gradients (100 atoms, 48 k-points, spin-polarised): 12 min on 32 vCPUs (AMD EPYC).", "r²SCAN+rVV10 single point, with its SCF unconverged (100 atoms, 48 k-points, spin-polarised): 23 min on 16 vCPUs (AMD EPYC).", "r²SCAN+rVV10 single point (100 atoms, 48 k-points, spin-polarised): 24 min on 32 vCPUs (Intel Xeon).", "Together these used 41 vCPU-hours."]}}